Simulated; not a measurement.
{"formula": "YTi2Ga4", "space_group": "I4/mmm", "property": "magnetic ordering temperature, exchange couplings and magnons", "method": {"name": "r²SCAN linear response, with a classical Monte Carlo", "program": "The DFT code and UppASD 6.0.2"}, "notes": ["The spins are turned slightly, with all the electrons free to relax, and the energy is mapped on E = −Σ J e·e over pairs of unit vectors, so a positive J favours parallel spins.", "The model leaves out anisotropy, which can hold a collinear order against a small gain.", "The Curie–Weiss temperature is much rougher than an ordering temperature, and can have the wrong sign where couplings compete.", "A coupling's neighbours are the number of such pairs that an atom of its first site has, on average.", "The remaining notes are on the crystal's structure and ground state.", "r²SCAN can give a metal moments that are too large, or that the real one lacks, and can choose the wrong order."], "caution": "Some of these results are doubtful; see the notes after them.", "structure": {"cell": {"a": 6.688, "c": 5.53}, "sites": [["Y", "2a", 0, 0, 0], ["Ti", "4d", 0, 0.5, 0.25], ["Ga", "8h", 0.3055, 0.3055, 0]], "relaxed_in": "r²SCAN", "starting_structure": "a measured one from the Crystallography Open Database"}, "values": {"neel_temperature_K": null, "mean_field_temperature_K": null, "curie_weiss_temperature_K": 286, "model_keeps_the_order": false, "magnon_bandwidth_meV": null, "mean_spins_with_what_they_induce_μB": {"Ti": 0.91}, "chief_couplings": [{"pair": "Ti–Ti", "distance_Å": 2.76, "neighbours": 2, "spins": "parallel", "J_meV": 37.8}, {"pair": "Ti–Ti", "distance_Å": 4.73, "neighbours": 4, "spins": "opposed", "J_meV": 2.7}, {"pair": "Ti–Ti", "distance_Å": 5.48, "neighbours": 8, "spins": "opposed", "J_meV": -2.1}, {"pair": "Ti–Ti", "distance_Å": 5.53, "neighbours": 2, "spins": "parallel", "J_meV": 1.7}, {"pair": "Ti–Ti", "distance_Å": 7.24, "neighbours": 4, "spins": "parallel", "J_meV": -1.7}, {"pair": "Ti–Ti", "distance_Å": 7.24, "neighbours": 4, "spins": "parallel", "J_meV": 0.5}, {"pair": "Ti–Ti", "distance_Å": 8.29, "neighbours": 2, "spins": "parallel", "J_meV": -2.4}]}, "ground_state": {"method": "r²SCAN", "program": "dft", "energy_above_hull_meV_per_atom": 24, "magnetic_order": "antiferromagnetic"}, "notes_on_the_results": {"notes": ["In this calculation it is a metal.", "All of one atom's couplings add up to: Ti +81.5 meV. In such a sum each counts as positive where it favours this order. The model fades them out between 12 and 24 Å, and each sum is of the faded ones, though the chief couplings are given whole. In the model, parallel spins lie 3.8 meV per spin above this order, with the structure held.", "Cooled in UppASD, the model ends in a spiral or canted state, 1.6 meV per spin below this order. That gain is 3.7% of the cooled state's energy. In that state the Ti–Ti pairs at 5.48 Å that are opposed in this order have a mean cosine of 0.00, and the Ti–Ti pairs at 7.24 Å that are parallel in this order have a mean cosine of −1.00.", "In a classical Monte Carlo (UppASD) the cooled state orders at 141 K, against 328 K in mean field. Since that state isn't the collinear order that was calculated, neither of its temperatures is given as a value. Couplings from small turns may not hold so far from the calculated order, so they suggest only that turning some spins would lower it. Moments this small change their size as they turn, which the model leaves out, so the temperatures may be wrong by a factor of two or more.", "The response is on a k-mesh of 432 points, with a smearing of 0.1 eV.", "A metal's distant couplings converge slowly. In our test on 142 metals of up to 16 atoms, by the force theorem, a k-mesh 1.5 times as fine, with the couplings faded out by 36 Å, changed the mean-field temperature by a median 1%. It changed those stiffnesses and magnon speeds that we would give as values by a median 3%, and one in ten by over 14%, and it reversed the order's stability against small turns in 9 of the metals."]}, "run_times": {"this_property": ["r²SCAN single point (14 atoms, 54 k-points, spin-polarised, light settings): 25 s on 4 vCPUs (Intel Xeon).", "r²SCAN single point with exchange couplings (14 atoms, 432 k-points, spin-polarised): 8.6 min on 16 vCPUs (Intel Xeon).", "UppASD, classical Heisenberg Monte Carlo temperature scan with the model's ground state (4 spins and 1,872 couplings per cell, supercells of some thousands of spins): 6.9 min on 2 vCPUs (AMD EPYC).", "Together these used 2.6 vCPU-hours."]}}